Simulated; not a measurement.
{"formula": "Y6IrZn5", "space_group": "Cmmm", "property": "electric field gradients and quadrupole couplings", "method": {"name": "r²SCAN", "program": "dft", "known_error": "These runs use's own PAW data, which differ from the ground state's."}, "notes": ["The gradients are for atoms at rest. Vzz is the tensor's principal value of largest size. A coupling is the size of eQVzz/h, for the isotope's tabulated quadrupole moment Q (Stone, IAEA, INDC(NDS)-0833, 2021). A site's number counts its element's sites in the structure's order.", "Spin–orbit coupling is left out, which can move the gradients at and beside Ir. In our tests it moved some heavy elements' by next to nothing, and Bi's in Bi₂Se₃ by over half."], "caution": "Some of these results are doubtful; see the notes after them.", "structure": {"cell": {"a": 4.984, "b": 14.945, "c": 7.101}, "sites": [["Y", "4k", 0, 0, 0.24], ["Y", "8n", 0, 0.3386, 0.2451], ["Ir", "2b", 0.5, 0, 0], ["Zn", "2c", 0.5, 0, 0.5], ["Zn", "4i", 0, 0.1739, 0], ["Zn", "4j", 0, 0.1683, 0.5]], "relaxed_in": "r²SCAN", "starting_structure": "a calculated one from the Alexandria database"}, "values": {"sites": {"Y1": {"Vzz_1e21_V_per_m2": 3.07, "asymmetry": 0.6}, "Y2": {"Vzz_1e21_V_per_m2": -2.04, "asymmetry": 0.54}, "Ir": {"Vzz_1e21_V_per_m2": 4.04, "asymmetry": 0.53, "Vzz_axis": "along b", "isotope": "191Ir", "quadrupole_coupling_size_MHz": 79.6, "highest_NQR_line_MHz": 41.7}, "Zn1": {"Vzz_1e21_V_per_m2": 1.53, "asymmetry": 0.73, "isotope": "67Zn", "quadrupole_coupling_size_MHz": 4.53, "highest_NQR_line_MHz": 1.25}, "Zn2": {"Vzz_1e21_V_per_m2": -1.01, "asymmetry": 0.29, "isotope": "67Zn", "quadrupole_coupling_size_MHz": 2.98, "highest_NQR_line_MHz": 0.881}, "Zn3": {"Vzz_1e21_V_per_m2": 0.31, "asymmetry": 0.75, "isotope": "67Zn", "quadrupole_coupling_size_MHz": 0.926, "highest_NQR_line_MHz": 0.255}}}, "ground_state": {"method": "r²SCAN", "program": "dft", "energy_above_hull_meV_per_atom": 0, "magnetic_order": "none"}, "notes_on_the_results": {"notes": ["At Ir, a coarser mesh of k-points changes the gradient by 8%.", "By Löwdin's projections in the DFT code, Ir's d orbitals hold 8.14 electrons, and dxy + dx²−y² − (dxz + dyz)/2 − dz² is +0.01, with z along the axis of Vzz. These counts move charge from anions to cations, so they compare only between sites with like neighbours, and to about 0.03 electron. A positive imbalance makes Vzz more positive, but uneven p orbitals, which aren't counted, often outweigh it.", "The gradient at Ir is less sure than the known error says.", "At Y1, Y2, Zn1, Zn2 and Zn3, a coarser mesh of k-points may change the gradient by up to a quarter, or by 0.04 × 10²¹ V/m² where it is small."]}, "run_times": {"this_property": ["r²SCAN single point with electric field gradients (12 atoms, 756 k-points): 76 s on 4 vCPUs (Intel Xeon).", "r²SCAN single point with electric field gradients on a coarser k-mesh as a check (12 atoms, 320 k-points): 52 s on 4 vCPUs (Intel Xeon).", "r²SCAN single point (12 atoms, 320 k-points): 43 s on 4 vCPUs (AMD EPYC).", "Together these used 11 vCPU-minutes."]}}